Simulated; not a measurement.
{"formula": "Ga2S3", "space_group": "Cc", "property": "relaxed structure and ground state", "method": {"name": "r²SCANh", "program": "dft", "in_general": "The crystal is relaxed with density functional theory in a plane-wave PAW code, using r²SCANh, a hybrid of r²SCAN with a tenth of exact exchange, with spin. DFT starts from a learned potential's guess (PET-MAD or PET-OMat) where that lies near the starting structure, and from the starting structure too where the guess goes far. A few collinear magnetic orders are tried wherever a moment survives, and the relaxation keeps the starting symmetry unless such an order lowers it. All this is at 0 K, for perfectly ordered crystals, without zero-point energy, spin–orbit coupling, a Hubbard U or long-range dispersion forces. Here r²SCAN relaxes each crystal first and searches its magnetic orders. r²SCANh then relaxes it again on a coarser k-mesh, and its energy is corrected to the usual mesh by the change that r²SCAN shows between the two. That leaves an error of about 2 meV per atom in an insulator, and up to 20 in a metal. Where both functionals give a crystal no moments and a gap of over 0.15 eV, and r²SCAN shows that the coarser mesh displaces its structure, that is corrected in the same way."}, "values": {"volume_Å3_per_atom": 21.91, "density_g_per_cm3": 3.57, "formation_energy_eV_per_atom": -0.843, "band_gap_eV": 3.0, "least_direct_gap_eV": 3.0, "magnetic_order": "none"}, "structure": {"cell": {"a": 11.245, "b": 6.453, "c": 7.053, "beta": 121.11}, "sites": [["Ga", "4a", 0, 0.0663, 0], ["Ga", "4a", 0.1588, 0.4023, 0.49], ["S", "4a", 0.0309, 0.4123, 0.1078], ["S", "4a", 0.2016, 0.0895, 0.6333], ["S", "4a", 0.3632, 0.4144, 0.1172]], "relaxed_in": "r²SCANh", "starting_structure": "a measured one from the Crystallography Open Database", "before_relaxation": {"space_group": "Cc", "cell": {"a": 11.107, "b": 6.395, "c": 7.021, "beta": 121.17}, "sites": [["Ga", "4a", 0, 0.0679, 0], ["Ga", "4a", 0.1581, 0.4023, 0.4905], ["S", "4a", 0.0262, 0.416, 0.1072], ["S", "4a", 0.2053, 0.0861, 0.6318], ["S", "4a", 0.3625, 0.4075, 0.1157]]}}, "measured": ["Measured at 294 K: a = 11.107 Å, b = 6.395 Å, c = 7.021 Å and β = 121.17° (Zeitschrift für Kristallographie - New Crystal Structures 216, 327, 2001; COD 8101056). The relaxed volume is 2.7% larger. In the measured cell, the relaxed fractional coordinates put every atom within 0.06 Å of its measured place."], "notes_on_the_results": {"notes": ["Relaxed Ga₂S₃: space group Cc, 10 atoms in the primitive cell, 21.91 Å³ per atom, 3.57 g/cm³", "Neighbours: Ga1 has 4 S at 2.20 to 2.33 Å [GaS₄ tetrahedron, angles 103 to 116°]. Ga2 has 4 S (1 at 2.20, 2 at 2.31 and 1 at 2.33 Å) [GaS₄ tetrahedron, angles 106 to 115°]. S1 has 3 Ga (1 at 2.31 and 2 at 2.33 Å). S2 has 2 Ga at 2.20 Å (107° apart). S3 has 3 Ga (2 at 2.31 and 1 at 2.32 Å). The shortest Ga–Ga distance is 3.53 Å.", "Formation energy: −0.843 eV per atom, from α-Ga (space group Cmce) and orthorhombic S₈ (space group Fddd).", "Magnetism: no moments.", "r²SCAN had relaxed the crystal to 21.97 Å³ per atom.", "Band gap (r²SCANh): 3.00 eV, direct, at Γ. On this structure r²SCAN's gap is 2.36 eV, and direct."]}, "run_times": {"this_calculation": ["r²SCAN single point, 4 runs (10 atoms): from 12 s (48 k-points, spin-polarised) to 44 s (180 k-points) on 4 vCPUs, summing to 86 s.", "r²SCAN relaxation (10 atoms, 48 k-points, 5 steps): 12 s on 4 vCPUs (AMD EPYC).", "r²SCANh relaxation (10 atoms, 3×3×3 k-mesh, 3 steps): 18 s on 16 vCPUs (AMD EPYC).", "r²SCAN single point with band energies (10 atoms, 48 k-points, bands at 108 k-points): 7 s on 16 vCPUs (AMD EPYC).", "r²SCAN single point with band energies (10 atoms, 48 k-points, bands at 14 k-points): 18 s on 4 vCPUs (Intel Xeon).", "r²SCANh single point with band energies (10 atoms, 48 k-points, bands at 3 k-points): 19 s on 16 vCPUs (AMD EPYC).", "Together these used 19 vCPU-minutes."]}}